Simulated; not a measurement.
{"formula": "CuRh(SO4)2", "space_group": "C2/m", "property": "band gap", "method": {"name": "HSE06, without phonons or spin–orbit coupling", "program": "dft", "known_error": "In our tests HSE06 and r²SCAN disagreed on which magnets are half-metals, as on Co₂MnSi and Co₂FeSi, and we have no test of one spin's gap against measurement."}, "notes": ["HSE06 exaggerates a metal's splitting of the spins, and can make a half-metal of one that really has no such gap, or no moments.", "The calculation keeps the crystal's symmetry, so it could miss a gap that needs orbitals or charges to order, or atoms to pair.", "Spin–orbit coupling, which is left out, can open a gap in a partly filled 4d or 5d shell.", "An atomic sphere holds only a third to three quarters of a 4d or 5d ion's spin.", "The remaining notes are on the crystal's structure and ground state.", "r²SCAN binds monovalent Cu in oxides too weakly against divalent Cu and the metal, by about 0.1 eV for each Cu atom in our test against measurement. So it makes Cu₂O unstable against CuO and Cu, though the real one is stable.", "Without a U, r²SCAN can turn an insulating oxide or halide with moments into a metal.", "r²SCAN can give a metal moments that are too large, or that the real one lacks, and can choose the wrong order."], "values": {"band_gap_eV": 0.0, "gap_of_one_spin_eV": 3.0, "sizes_of_the_largest_moments_within_atomic_spheres_μB": {"Cu": 0.28, "Rh": 0.26}}, "structure": {"cell": {"a": 7.917, "b": 5.244, "c": 6.67, "beta": 92.64}, "sites": [["Cu", "2a", 0, 0, 0], ["Rh", "2c", 0, 0, 0.5], ["S", "4i", 0.3461, 0, 0.2664], ["O", "4i", 0.241, 0, 0.0817], ["O", "4i", 0.2524, 0, 0.4526], ["O", "8j", 0.0417, 0.268, 0.7323]], "relaxed_in": "r²SCAN", "starting_structure": "a calculated one, made by putting other elements into a structure from the Materials Project or the Crystallography Open Database and relaxing it with the learned potential PET-OMat"}, "ground_state": {"method": "r²SCAN", "program": "dft", "energy_above_hull_meV_per_atom": 40, "band_gap_eV": 0.0, "magnetic_order": "ferrimagnetic", "kind_of_order_is_decided_in_this_method": false}, "notes_on_the_results": {"notes": ["The bands touch, cross or nearly do, so any gap is under 0.05 eV.", "The band edges aren't followed once the gap has closed, so how far the bands overlap or have crossed is unknown.", "It is a half-metal in HSE06: the spin of the positive moments has a gap of 3.00 eV, with the Fermi level about 2.0 eV above the gap's lower edge.", "In r²SCAN it is a half-metal too."]}, "run_times": {"this_property": ["HSE06 single point with band energies (12 atoms, 147 k-points, bands at 14 k-points, spin-polarised): 19 min on 16 vCPUs (AMD EPYC).", "PBEsol+U single point (12 atoms, 18 k-points, spin-polarised): 10 s on 4 vCPUs (AMD EPYC).", "HSE06 single point (12 atoms, 147 k-points, spin-polarised): 14 min on 16 vCPUs (AMD EPYC).", "Together these used 9.1 vCPU-hours."]}}